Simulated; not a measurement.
{"formula": "ScMo2B2", "space_group": "P4/mbm", "property": "orbital make-up of the electronic states", "method": {"name": "r²SCAN, with Löwdin's projections of the states", "program": "our DFT code", "known_error": "In our tests on 61 crystals, our DFT code and VASP agreed within 0.05 eV on a centre and 1 point on a share nine times in ten, but another choice of orbitals often changes a share by 10 to 60% of itself, and typically moves a centre by 0.1 eV, or by 0.3 for an early metal's d and 0.7 for a metal's p."}, "notes": ["Our DFT code projects the states on free atoms' orbitals, made orthogonal by Löwdin's method, and our own script averages over energy, so counts and shares are approximate.", "A shell's centre is the mean energy of the middle 80% of its filled states, over all its element's atoms, and its marks are the means around their 10% and 90% points. Its count includes its share of the bonds, so a formally empty shell has one too.", "Energies are from the Fermi level, and states are counted down to −17 eV. A shell may have gaps between its marks, so its centre is a mean and needn't be a level. Weight in a distant band can pull a mark far out, and the centre too.", "Densities of states are of both spins, and are converged to about 5%, except beside narrow peaks and in dips. Those at the Fermi level are averaged over about 0.1 eV, so beside a steep edge they take in its tail.", "The rest of the states lies in shells that aren't named, such as most elements' outer s, or in no orbital, as between the atoms. Most metals' empty p shells aren't projected on, so their neighbours' counts and shares take in part of that weight.", "The d shell of Sc is wide enough to take in part of the neighbours' states, so its weight in the filled states and at the Fermi level can be too high."], "structure": {"cell": {"a": 6.103, "c": 3.191}, "sites": [["Sc", "2a", 0, 0, 0], ["Mo", "4h", 0.1719, 0.6719, 0.5], ["B", "4g", 0.3938, 0.8938, 0]], "relaxed_in": "r²SCAN", "starting_structure": "a calculated one from the Alexandria database"}, "values": {"filled_shells": {"Sc 3d": {"electrons_per_atom": 1.9, "centre_eV": -2.13, "lower_mark_eV": -5.5, "upper_mark_eV": -0.5}, "Mo 4d": {"electrons_per_atom": 5.2, "centre_eV": -2.48, "lower_mark_eV": -5.8, "upper_mark_eV": -0.6}, "B 2p": {"electrons_per_atom": 2.5, "centre_eV": -3.65, "lower_mark_eV": -6.9, "upper_mark_eV": -1.6}}, "states_at_the_fermi_level_per_eV_per_atom": 0.34, "mean_states_per_eV_per_atom_in_ranges_from_the_fermi_level": {"−1.5 to 0 eV": 0.59, "−0.3 to 0 eV": 0.33, "0 to 0.3 eV": 0.3, "0 to 1.5 eV": 0.28}, "shares_at_the_fermi_level_percent": {"Mo 4d": 62, "Sc 3d": 16, "B 2p": 11, "the rest": 11}, "states_at_the_fermi_level_per_eV_per_atom_of_its_element": {"Sc 3d": 0.27, "Mo 4d": 0.53, "B 2p": 0.091}}, "ground_state": {"method": "r²SCAN", "program": "our DFT code", "energy_above_hull_meV_per_atom": 82, "magnetic_order": "none"}, "notes_on_the_results": {"notes": ["Within 1.5 eV of the Fermi level the density of states, per eV and atom and averaged over about 0.1 eV, is highest (0.80) at −0.55 eV. Within 1.5 eV of the Fermi level it is lowest (0.15) at +0.65 eV."]}, "run_times": {"this_property": ["Our DFT code, r²SCAN single point with density of states (10 atoms, 396 k-points, 2,541-point k-mesh for the density of states): 14 s on 16 vCPUs (AMD EPYC)."]}}